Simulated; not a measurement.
{"formula": "MnPd9In2", "space_group": "P4/mmm", "property": "magnetocrystalline anisotropy and orbital moments", "method": {"name": "r²SCAN with spin–orbit coupling, in the projected form, by second variation, summed by tetrahedra", "program": "dft", "known_error": "On 20 ferromagnetic metals in our tests, given their measured structures and orders, it had the measured easy direction for 16 and the anisotropy constant within a factor of two for 10, but another order can reverse its sign. r²SCAN has no unique form for spins that can tilt. On 60 random magnets with small cells, in the DFT code but with smearing, older PAW data and coarser k-meshes, the spin–orbit part in its multicollinear form, which we trust less, differed from the projected form's by a median of 21%, and had the other sign for 6. In the projected form, second variation came within 10% of self-consistent runs for 56 of the 58 of those that had both."}, "notes": ["The anisotropy is for 0 K, and includes the dipolar energy. We haven't tested the orbital moments against measurements.", "An element's sites are numbered as they come in the structure.", "The remaining notes are on the crystal's structure and ground state.", "r²SCAN can give a metal moments that are too large, or that the real one lacks, and can choose the wrong order."], "values": {"anisotropy_constant_MJ_per_m3": 0.061, "anisotropy_energy_meV_per_magnetic_atom": 0.071, "easy_axis": "c", "direction_is_clear_of_the_k_point_error": true, "orbital_moments_μB": {"spins along c": {"Mn": 0.016, "Pd1": 0.015, "Pd3": 0.001, "Pd4": 0.009}, "spins along a": {"Mn": 0.015, "Pd1": 0.018, "Pd3": 0.005, "Pd4": 0.006}}}, "structure": {"cell": {"a": 3.978, "c": 11.819}, "sites": [["Mn", "1a", 0, 0, 0], ["Pd", "1c", 0.5, 0.5, 0], ["Pd", "2e", 0, 0.5, 0.5], ["Pd", "2h", 0.5, 0.5, 0.3291], ["Pd", "4i", 0, 0.5, 0.1602], ["In", "2g", 0, 0, 0.3308]], "relaxed_in": "r²SCAN", "starting_structure": "a calculated one from the Alexandria database"}, "ground_state": {"method": "r²SCAN", "program": "dft", "energy_above_hull_meV_per_atom": 22, "magnetic_order": "antiferromagnetic"}, "notes_on_the_results": {"notes": ["In the calculated order, spins are parallel out to 11.25 Å, and opposed in all of the Mn–Mn pairs at 11.82 Å and in none at 11.93 Å. The real crystal's pattern can be another.", "Spin–orbit coupling is added to the collinear state by second variation. In r²SCAN the spin moments within atomic spheres are Mn ±4.13, Pd1 ±0.22, Pd4 ±0.11 μB.", "The easy axis is c. Spins at right angles to it, along a, cost 0.071 meV per magnetic atom more, so K = 0.061 MJ/m³, to within about 0.023 from the k-points and how they are summed.", "In meV per magnetic atom, the energy along a less that along c is made of +0.151 from spin–orbit coupling in second variation with smearing, +0.043 from removing the smearing and −0.122 from the dipolar fields between the atoms (without a sample's shape). Half the change in each element's spin–orbit energy is Mn +0.013, Pd +0.115, In +0.016. That splits what two elements cause together equally between them, and would add up to the first part if second order were exact.", "Orbital moments are means over a site's atoms, projected on orthogonalised (Löwdin) atomic orbitals, in second variation, and positive where parallel to the atom's spin.", "The dipolar part is summed over the spin density of the run without spin–orbit coupling. It leaves out each atom's field on itself, taking an atom to be all the points that lie nearest to it.", "In its projected form, r²SCAN sees the spin density only along the direction that is being tested, so a tilt of the spins away from that direction has no exchange field.", "The finest k-mesh has 784 points. The directions' energies are summed on it by tetrahedra, which have no smearing but converge more slowly with the k-mesh. The density, the spin and orbital moments and the elements' shares have a Gaussian smearing of 0.1 eV. The PAW data and the cutoff, of 528 eV, are the defaults of the DFT code."]}, "run_times": {"this_property": ["r²SCAN single point (24 atoms, 98 k-points, spin-polarised): 22 s on 8 vCPUs (AMD EPYC).", "NumPy and SciPy, dipolar sum over the spin density: 7 s on 8 vCPUs (AMD EPYC).", "r²SCAN single point with force-theorem magnetic anisotropy, continued from the converged state, 2 runs (24 atoms, 98 k-points, spin-polarised): 81 s and 3.9 min (784-point k-mesh for the non-self-consistent bands) on 8 vCPUs (AMD EPYC).", "Together these used 46 vCPU-minutes."]}}